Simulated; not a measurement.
{"formula": "BaCuGe2", "space_group": "R-3m", "property": "optical response and colour of a metal", "method": {"name": "r²SCAN", "program": "dft", "known_error": "In our tests on 21 metals, its reflectance near 633 nm missed the measured one by 4 percentage points in the median, but by 19 to 28 in copper, TiN and AuAl₂, and in an earlier test by 38 in VN."}, "notes": ["The spectrum is that of independent particles, without local fields or spin–orbit coupling. The free electrons' damping isn't calculated, but taken as 0.1 eV. The transitions between bands are smeared by 0.1 eV, and their lifetimes, which would smooth peaks and dips, are left out.", "A reflectance is a flat surface's at normal incidence, and the colour is that of its mirror reflection in daylight. They and ε are means over polarisations. The film is free-standing and has that mean ε, and the sunlight is AM1.5G. The sphere is far smaller than the wavelength, and a value for a range is a mean over photon energy.", "r²SCAN puts the filled d bands of Cu too high, so any transitions from them begin too low, in a true metal by some tenths of an eV.", "The lowest plasmon is taken as the first energy at which ε₁ rises through zero with an ε₂ under 2, or under 5 if that zero is sharp. The strongest peak of energy loss can lie far higher. Over 8 eV ε₁ often grazes zero, so the plasmon can be many eV wide, and another zero could have counted. Its energy hasn't been tested against measurement."], "caution": "The crystal's structure or ground state is in some doubt; see the notes after the results.", "values": {"unscreened_plasma_energy_of_free_electrons_eV": 4.14, "least_unscreened_plasma_energy_over_polarisations_eV": 3.41, "polarisation_of_plasmon_and_onset": "across c", "lowest_plasmon_eV": 12.09, "interband_onset_eV": null, "reflectance_percent": {"450 nm": 51, "550 nm": 48, "633 nm": 49, "650 nm": 49}, "permittivity_at_633_nm": {"ε1": 2.1, "ε2": 17}, "interband_ε2": {"0.5 eV": 15, "0.75 eV": 18, "1 eV": 21, "1.25 eV": 25, "1.5 eV": 22, "2 eV": 17, "3 eV": 14, "5 eV": 6.4}, "colour_CIELAB": {"L*": 75, "a*": 2, "b*": -2, "C*": 3}, "sunlight_absorbed_by_an_opaque_piece_percent": 48, "daylight_through_a_10_nm_film_percent": 27, "width_of_hyperbolic_range_eV": 0.0, "absorption_of_a_small_sphere_in_water_um2_per_um3": {"400 to 700 nm": 14, "700 to 1350 nm": 5.5}, "mean_interband_ε2_from_800_to_2500_nm": 21}, "structure": {"cell": {"a": 4.146, "c": 18.453}, "sites": [["Ba", "3a", 0, 0, 0], ["Cu", "3b", 0, 0, 0.5], ["Ge", "6c", 0, 0, 0.2097]], "relaxed_in": "r²SCAN", "starting_structure": "a calculated one from the Alexandria database"}, "ground_state": {"method": "r²SCAN", "program": "dft", "energy_above_hull_meV_per_atom": 106, "magnetic_order": "none"}, "notes_on_the_results": {"notes": ["The free electrons' plasma energy is 4.14 eV (4.5 across c and 3.4 along c). The plasmon is given for light polarised across c, where the crystal conducts best. That polarisation's ε₁ first rises through zero at 0.79 eV, but with an ε₂ of 28 that is too damped to count as a plasmon. The lowest zero that is sharp, or has little loss, is the plasmon at 12.09 eV.", "Up to 8 eV, the mean ε₂ of the transitions between bands has a local peak of 26 at 1.3 eV. For light polarised across c, the ε₂ of the transitions between bands is already over 1 at 0.3 eV, the lowest energy that is looked at, so no onset is given. A clear window, in which it stays under 1 just above the plasmon, is looked for only where the plasmon lies under 5 eV.", "At 633 nm, by axis, ε is −0.85 + 21i across c and 8.1 + 10i along c. Depending on the polarisation, it reflects 55% across c and 37% along c, a contrast of 18 points.", "The absorption of a small sphere of it in water has no strong, clear peak between 0.5 and 5 eV, but rises to 80 μm² per μm³ by 5 eV. The sphere's plasmon needs ε₁ near −3.5 and a small ε₂.", "From 2.51 eV to 4.13 eV, ε₁ is negative for one polarisation and positive for another, and that is the widest of several such stretches. But to count as hyperbolic it has to be larger in size than ε₂ in both, and no such range is 0.05 eV wide. Within that stretch it comes nearest at 3.52 eV, where ε is −6.1 + 13i across c and 5.2 + 11i along c.", "The remaining notes are on the crystal's structure and ground state.", "Another structure of this formula, one built by analogy with a form of BaCuSn₂, in space group Cmcm, lies 53 meV per atom below the crystal."]}, "run_times": {"this_property": ["r²SCAN single point with independent-particle optics (4 atoms, 864 k-points, 61 bands, k·p interpolation between the k-points): 27 s on 4 vCPUs (AMD EPYC)."]}}